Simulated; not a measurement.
{"formula": "PdS2O6F2", "space_group": "P-3", "property": "band gap and magnetic moments under pressure", "method": {"name": "r²SCAN+rVV10, from cells of slightly less and more volume with the shape and atoms relaxed, at 0 K", "program": "dft", "known_error": "In our tests of r²SCAN on nine mostly stiff crystals without moments, the gap's dE/d ln V was on average 1.0 eV from the measured one and its dE/dP 7 meV per GPa, though a soft crystal's error per GPa can be many times that, and those tests say nothing of a magnet's slopes."}, "notes": ["Its molecules, chains or layers are only weakly bound to one another, so the modulus, and any slope per GPa, is rough.", "The remaining notes are on the crystal's structure and ground state.", "Without a U, the gap in r²SCAN+rVV10 of a compound with moments on an open d shell can be several times too narrow.", "r²SCAN+rVV10 can choose the wrong magnetic order, or give one to a crystal that really has none."], "caution": "Some of these results are doubtful; see the notes after them.", "structure": {"cell": {"a": 4.985, "c": 6.909}, "sites": [["Pd", "1a", 0, 0, 0], ["S", "2d", "1/3", "2/3", 0.238], ["O", "6g", 0.0536, 0.3806, 0.189], ["F", "2d", "1/3", "2/3", 0.4635]], "relaxed_in": "r²SCAN+rVV10", "starting_structure": "a calculated one from the Alexandria database"}, "values": {"gap_slope_with_pressure_meV_per_GPa": -8.3, "gap_slope_with_log_volume_eV": 0.19, "least_direct_gap_slope_with_log_volume_eV": -0.62, "log_moment_slope_with_log_volume": 0.0, "hydrostatic_bulk_modulus_GPa": 23.3}, "ground_state": {"method": "r²SCAN+rVV10", "program": "dft", "energy_above_hull_meV_per_atom": 0, "band_gap_eV": 1.93, "magnetic_order": "ferromagnetic", "kind_of_order_is_decided_in_this_method": false}, "notes_on_the_results": {"notes": ["With 2% less and more volume (steps of 0.02 in ln V), and the shape and atoms relaxed, in the same magnetic order, the pressure changes by +0.52 and −0.41 GPa, which is a bulk modulus of 23.3 GPa. Each 1% of volume changes a by 0.26% and c by 0.49%.", "The r²SCAN+rVV10 gap changes by −4 meV when squeezed and by +4 meV when stretched, so dE/d ln V is 0.19 eV and dE/dP is −8.3 meV per GPa.", "The least direct gap changes by +13 meV when squeezed and by −11 meV when stretched, so its dE/d ln V is −0.62 eV and its dE/dP is 26.4 meV per GPa.", "The integral of the spin density's size, which is 0.19 μB per atom, changes by 0.00% when squeezed and by 0.00% when stretched, so d ln m/d ln V is 0.00. The net moment doesn't change.", "A slope of under 1 eV in the volume is within the method's error, so even its sign is unsure.", "The remaining notes are on the crystal's structure and ground state.", "The magnetic order is undecided, since the lowest states are too close to rank with confidence."]}, "run_times": {"this_property": ["r²SCAN+rVV10 relaxation in a fixed cell, 7 runs (11 atoms, 288 k-points, spin-polarised): from 9 s (1 step) to 28 s (6 steps) on 16 vCPUs (AMD EPYC), summing to 1.8 min.", "r²SCAN+rVV10 single point with band energies, 3 runs (11 atoms, 288 k-points, bands at 52 k-points, spin-polarised): 9 to 12 s each on 16 vCPUs (AMD EPYC), summing to 32 s.", "Together these used 38 vCPU-minutes."]}}